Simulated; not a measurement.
{"formula": "PbAc2Br2", "space_group": "R-3m", "property": "refractive index and optical absorption", "method": {"name": "r²SCAN with spin–orbit coupling, by independent particles, with the shift that would give HSE06's gap without the coupling, and without excitons, local fields or phonons", "program": "dft", "known_error": "In our tests it missed 15 measured gaps of compounds of Tl, Pb or Bi by 0.4 eV on average, mostly too low, and eight refractive indices were 4% too high."}, "notes": ["Each transition is smeared by 0.1 eV, which limits how well an onset is placed.", "Local fields would lower the index and the absorption most for light polarised perpendicular to its layers. In our tests on four layered semiconductors, that index less the one within the layers was 0.2 to 0.6 too high, so a large birefringence may be half the real one, and a small one many times too small or of the wrong sign.", "In our tests on five halides of Tl or Pb, HSE06's gap with the coupling was 0.4 to 1.0 eV narrower than the measured one.", "The remaining notes are on the crystal's structure and ground state.", "The ground state's two gaps alone don't show whether spin–orbit coupling has inverted the bands.", "Without spin–orbit coupling, the gap in r²SCAN+rVV10 of a compound of Pb, Bi or Po can be far wider than the real one, as it is in PbTe and Bi₂Te₃.", "With spin–orbit coupling a gap in r²SCAN+rVV10 is usually too narrow, unless the bands are inverted, so it needn't be nearer the real one than the gap without."], "caution": "Some of these results are doubtful; see the notes after them.", "structure": {"cell": {"a": 4.778, "c": 29.721}, "sites": [["Pb", "3a", 0, 0, 0], ["Ac", "6c", 0, 0, 0.3962], ["Br", "6c", 0, 0, 0.2139]], "relaxed_in": "r²SCAN+rVV10", "starting_structure": "a calculated one from the Alexandria database"}, "values": {"refractive_index_at_long_wavelengths": 3.26, "electronic_permittivity": 10.6, "refractive_index_at_589_nm": 2.61, "refractive_index_at_589_nm_by_polarisation": {"across c": 2.23, "along c": 3.26}, "birefringence_at_long_wavelengths": 0.714, "birefringence_at_589_nm": 1.027, "abbe_number": null, "onset_of_direct_absorption_at_1_per_μm_eV": 0.79, "onset_above_band_gap_eV": 0.4, "onset_of_direct_absorption_at_10_per_μm_eV": 0.93, "direct_absorption_at_589_nm_per_μm": 17, "efficiency_of_an_ideal_solar_cell_0.5_μm_thick_by_direct_absorption_percent": 7.2}, "ground_state": {"method": "r²SCAN+rVV10", "program": "dft", "energy_above_hull_meV_per_atom": 50, "magnetic_order": "none"}, "notes_on_the_results": {"notes": ["Every transition is moved up by 0.17 eV, which without the coupling would make the least direct gap 0.92 eV, as in HSE06. The coupling narrows r²SCAN's least direct gap by 0.13 eV, to 0.62 eV, which the shift makes 0.79 eV. It narrows r²SCAN's band gap by 0.31 eV, and the same change turns the 0.70 eV in HSE06 into 0.39 eV.", "Some polarisation reaches 1 per μm at 0.79 eV, and at 0.96 eV all of them do, a spread of 0.17 eV. By axis, it is first reached at 0.79 eV across c and 0.96 eV along c.", "Up to 8 eV, the mean ε₂, smoothed by 0.1 eV, has peaks of 8.8 at 1.1 eV, 5.2 at 2.5 eV and 6.5 at 4.8 eV.", "Light of 589 nm lies above the direct gap, so the index there is the real part of a complex one, which we haven't tested and which can change fast with the wavelength. The mean index rises by 0.1983 from 656 to 486 nm, for an Abbe number of 8.1, which doesn't count, since the crystal absorbs at or near those wavelengths.", "Sunlight (AM1.5G) offers 67.1 mA/cm² above the band gap of 0.39 eV, of which a film 500 nm thick on a mirror, with no reflection at its front, absorbs 54.9 by direct transitions. With only the radiative loss of a perfect absorber with that gap, a film's efficiency would be 7.2%.", "Without the coupling, by the same functional and shift, absorption would reach 1 per μm at 0.92 eV, which is 0.22 eV above its band gap of 0.70 eV; the spread between polarisations would be 0.44 eV; at 589 nm the absorption would be 21 per μm and the index 2.69; a film's efficiency would be 20.0%."]}, "run_times": {"this_property": ["r²SCAN single point, 2 runs (5 atoms): 10 s (50 k-points) and 23 s (242 k-points) on 4 vCPUs (Intel Xeon).", "r²SCAN single point with band energies, 2 runs (5 atoms, 196 k-points): 24 s (bands at 26 k-points) and 41 s (bands at 95 k-points) on 4 vCPUs (Intel Xeon).", "HSE06 single point with band energies (5 atoms, 100 k-points, bands at 2 k-points): 42 s on 16 vCPUs (Intel Xeon).", "r²SCAN+SOC single point with band energies (5 atoms, 100 k-points, with a search for the band edges over many further k-points): 60 s on 16 vCPUs (Intel Xeon).", "r²SCAN+SOC ground state and band symmetries (5 atoms, 6×6×6 k-mesh): 42 s on 16 vCPUs (Intel Xeon).", "r²SCAN+SOC single point with independent-particle optics (5 atoms, 196 k-points, 12,544-point k-mesh for the optics, 116 empty bands): 37 min on 32 vCPUs (Intel Xeon).", "r²SCAN single point with independent-particle optics (5 atoms, 196 k-points, 12,544-point k-mesh for the optics, 58 empty bands): 3.0 min on 16 vCPUs (Intel Xeon).", "r²SCAN single point with independent-particle optics (5 atoms, 242 k-points, 58 empty bands, k·p interpolation between the k-points): 12 min on 4 vCPUs (AMD EPYC).", "Together these used 22 vCPU-hours."]}}